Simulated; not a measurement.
{"formula": "Ni2PtGe", "space_group": "I4/mcm", "property": "Bader charges", "method": {"name": "r²SCAN, with Bader's analysis of the density", "program": "our DFT code", "known_error": "In our tests on over 100 crystals, our DFT code's and VASP's mean charges of an element differed by 0.01 e in the median, and by about 0.3 e at most, in perchlorates, where our DFT code's match a calculation with all the electrons."}, "notes": ["A Bader charge is not an oxidation state: in a salt it's usually smaller, and in an alloy it also counts how the atoms share the space.", "Our own script averages the atoms' charges, and gives any maximum of the density on a bond between two like atoms of a non-metal or metalloid to those atoms.", "Electrons between the atoms, as in an electride, count as an atom's unless the density has a maximum there.", "The values leave out spin–orbit coupling."], "structure": {"cell": {"a": 5.203, "c": 7.424}, "sites": [["Ni", "8h", 0.2087, 0.7087, 0], ["Pt", "4a", 0, 0, 0.25], ["Ge", "4b", 0, 0.5, 0.25]], "relaxed_in": "r²SCAN", "starting_structure": "a calculated one, made by putting other elements into a structure from the Materials Project or the Crystallography Open Database and relaxing it with the learned potential PET-OMat"}, "values": {"mean_charges_e": {"Ni": 0.12, "Pt": -0.75, "Ge": 0.51}, "mean_basin_volumes_Å3": {"Ni": 10.6, "Pt": 17.3, "Ge": 11.8}}, "ground_state": {"method": "r²SCAN", "program": "our DFT code", "energy_above_hull_meV_per_atom": 9, "magnetic_order": "none"}, "run_times": {"this_property": ["Our DFT code, r²SCAN single point with Bader charges (8 atoms, 10×10×10 k-mesh): 19 s on 4 vCPUs (AMD EPYC)."]}}